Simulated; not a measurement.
{"formula": "Ba2Bi2O2S3", "space_group": "C2/m", "property": "band gap under pressure", "method": {"name": "r²SCAN+rVV10, from cells of slightly less and more volume with the shape and atoms relaxed, at 0 K", "program": "dft", "known_error": "In our tests of r²SCAN on nine mostly stiff crystals without moments, the gap's dE/d ln V was on average 1.0 eV from the measured one and its dE/dP 7 meV per GPa, though a soft crystal's error per GPa can be many times that."}, "notes": ["The slopes leave out spin–orbit coupling, which can change them.", "The remaining notes are on the crystal's structure and ground state.", "Without spin–orbit coupling, the gap in r²SCAN+rVV10 of a compound of Pb, Bi or Po can be far wider than the real one, as it is in PbTe and Bi₂Te₃.", "With spin–orbit coupling a gap in r²SCAN+rVV10 is usually too narrow, so it needn't be nearer the real one than the gap without."], "caution": "Some of these results are doubtful; see the notes after them.", "values": {"gap_slope_with_pressure_meV_per_GPa": -23.7, "gap_slope_with_log_volume_eV": 1.09, "least_direct_gap_slope_with_log_volume_eV": 0.1, "hydrostatic_bulk_modulus_GPa": 46.1}, "structure": {"cell": {"a": 13.59, "b": 4.06, "c": 9.697, "beta": 124.8}, "sites": [["Ba", "4i", 0.0911, 0, 0.3905], ["Bi", "4i", 0.3139, 0, 0.8697], ["O", "4i", 0.3147, 0, 0.6573], ["S", "2a", 0, 0, 0], ["S", "4i", 0.3581, 0, 0.2723]], "relaxed_in": "r²SCAN+rVV10", "starting_structure": "a calculated one, made by putting other elements into a structure from the Materials Project or the Crystallography Open Database and relaxing it with the learned potential PET-OMat"}, "ground_state": {"method": "r²SCAN+rVV10", "program": "dft", "energy_above_hull_meV_per_atom": 0, "band_gap_eV": 1.88, "band_gap_with_spin_orbit_eV": 1.48, "magnetic_order": "none"}, "notes_on_the_results": {"notes": ["With 2% less and more volume (steps of 0.02 in ln V), and the shape and atoms relaxed, the pressure changes by +0.98 and −0.87 GPa, which is a bulk modulus of 46.1 GPa. Each 1% of volume changes a by 0.36%, b by 0.24% and c by 0.53%, and the angles too.", "The r²SCAN+rVV10 gap changes by −24 meV when squeezed and by +20 meV when stretched, so dE/d ln V is 1.09 eV and dE/dP is −23.7 meV per GPa.", "The least direct gap changes by −4 meV when squeezed and by 0 meV when stretched, so its dE/d ln V is 0.10 eV and its dE/dP is −2.1 meV per GPa. The two sides differ, so that slope is rough.", "A slope of under 1 eV in the volume is within the method's error, so even its sign is unsure."]}, "run_times": {"this_property": ["r²SCAN+rVV10 relaxation in a fixed cell, 7 runs (9 atoms, 200 k-points): from 11 s (4 steps) to 28 s (5 steps) on 16 vCPUs, summing to 2.2 min.", "r²SCAN+rVV10 single point with band energies, 2 runs (9 atoms, 48 k-points, bands at 62 k-points): 13 s each on 4 vCPUs (AMD EPYC).", "r²SCAN+rVV10 single point with band energies (9 atoms, 48 k-points, bands at 62 k-points): 6 s on 16 vCPUs (AMD EPYC).", "Together these used 39 vCPU-minutes."]}}